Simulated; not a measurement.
{"formula": "Ag2BiSnTe4", "space_group": "P2/m", "property": "relaxed structure and formation energy", "method": {"name": "r²SCAN+rVV10", "program": "dft"}, "notes": ["A learned potential took the relaxation's first steps, and DFT finished it. No distortion of lower symmetry was looked for, except any that an order of spins or orbitals brings, so the crystal may be unstable against one.", "The values with spin–orbit coupling rest on a further run, with no atom moved. All the others leave it out. In our tests on four compounds of Pb, formation energies lay 0.12 eV per atom below measured enthalpies on average without the coupling, and 0.03 below with it.", "The hull is built from a list of measured and predicted phases of these elements, in the same method. Most of those were relaxed by a learned potential and then loosely by DFT, which in a few left the potential's cell as it was.", "In our tests the cohesive energies of 22 transition metals missed by 0.4 eV per atom on average, and a compound carries its elements' errors in proportion.", "Without spin–orbit coupling, which lowers free atoms of Tl, Pb, Bi and Po, the cohesive energy is too high.", "The states at the Fermi level are averaged over about 0.1 eV.", "A label such as Ag1 counts that element's sites, in the structure's order.", "Our list of phases has no other structure of this formula, so none was compared."], "structure": {"cell": {"a": 7.396, "b": 4.314, "c": 7.484, "beta": 109.63}, "sites": [["Ag", "1a", 0, 0, 0], ["Ag", "1f", 0, 0.5, 0.5], ["Bi", "1e", 0.5, 0.5, 0], ["Sn", "1g", 0.5, 0, 0.5], ["Te", "2m", 0.2332, 0, 0.741], ["Te", "2n", 0.2345, 0.5, 0.2485]], "relaxed_in": "r²SCAN+rVV10", "before_relaxation": {"source": "a calculated one from the Alexandria database", "space_group": "P2/m", "cell": {"a": 7.455, "b": 4.386, "c": 7.559, "beta": 109.88}, "sites": [["Ag", "1a", 0, 0, 0], ["Ag", "1f", 0, 0.5, 0.5], ["Bi", "1e", 0.5, 0.5, 0], ["Sn", "1g", 0.5, 0, 0.5], ["Te", "2m", 0.2334, 0, 0.7419], ["Te", "2n", 0.2337, 0.5, 0.2482]]}}, "values": {"formation_energy_eV_per_atom": -0.19, "energy_above_hull_meV_per_atom": 13, "cohesive_energy_eV_per_atom": 2.99, "band_gap_eV": 0.0, "states_at_fermi_level_per_eV_per_atom": 0.2, "unenhanced_sommerfeld_coefficient_mJ_per_K2_per_mol_of_atoms": 0.46, "density_g_per_cm3": 7.78, "volume_Å3_per_atom": 28.12, "magnetic_order": "none", "formation_energy_with_spin_orbit_eV_per_atom": -0.164, "band_gap_with_spin_orbit_eV": 0.0, "states_at_fermi_level_with_spin_orbit_per_eV_per_atom": 0.22, "dimensions_of_bonding": 3, "is_polar": false, "nearest_neighbours_Å": {"Ag–Te": 2.96, "Sn–Te": 3.09, "Bi–Te": 3.12}, "neighbours": {"Ag1": "6 Te (4 at 2.99 and 2 at 3.00 Å) [AgTe₆ octahedron, angles 86 to 94°]", "Ag2": "6 Te at 2.96 Å [AgTe₆ octahedron, angles 87 to 93°]", "Bi": "6 Te (4 at 3.12 and 2 at 3.13 Å) [BiTe₆ octahedron]", "Sn": "6 Te at 3.09 Å [SnTe₆ octahedron]", "Te1": "3 Ag (2 at 2.96 and 1 at 3.00 Å), 1 Sn at 3.09 Å and 2 Bi at 3.12 Å", "Te2": "3 Ag (1 at 2.96 and 2 at 2.99 Å), 2 Sn at 3.09 Å and 1 Bi at 3.13 Å"}, "lowest_mixture_of_other_formulas": [{"formula": "AgSnTe2", "space_group": "R-3m", "share_of_atoms": 0.5, "formation_energy_eV_per_atom": -0.208, "structure_is_by_analogy": true}, {"formula": "Bi2Te3", "space_group": "R-3m", "share_of_atoms": 0.312, "formation_energy_eV_per_atom": -0.268, "structure_is_from": "the Materials Project"}, {"formula": "Ag2Te", "space_group": "P2_1/c", "share_of_atoms": 0.188, "formation_energy_eV_per_atom": -0.081, "structure_is_from": "the Materials Project"}], "energy_above_that_mixture_meV_per_atom": 13}, "notes_on_the_results": {"notes": ["Through its 6 Te, Ag1 shares edges with 6 Ag, 4 Bi and 2 Sn, and corners with 6 Sn. Through its 6 Te, Ag2 shares edges with 6 Ag, 2 Bi and 4 Sn, and corners with 6 Bi. Through its 6 Te, Bi shares edges with 6 Ag, 2 Bi and 4 Sn, and corners with 6 Ag. Through its 6 Te, Sn shares edges with 6 Ag, 4 Bi and 2 Sn, and corners with 6 Ag.", "The formation energy is relative to fcc Ag, rhombohedral Bi, grey Sn and trigonal Te.", "No lower state came from starting with parallel spins."], "on_the_method": {"known_error": "On compounds with a large volume per atom in our tests, it missed measured formation enthalpies by 0.06 eV per atom and volumes by 1.7% on average. Its competing phases and elements may have used any of our builds. Put on one zero, their energies agreed within 0.13 meV per atom in nine of ten, but about one magnetic run in fifty ended in another state."}}, "run_times": {"relaxation_and_ground_state": ["The learned potential PET-MAD, first guess at the structure, which DFT may not use (8 atoms): 14 s on 4 vCPUs (AMD EPYC).", "r²SCAN+rVV10 single point, 2 runs (8 atoms): 21 s (128 k-points, light settings) and 30 s (48 k-points, spin-polarised) on 4 vCPUs (Intel Xeon).", "r²SCAN+rVV10 single point, 3 runs (8 atoms): from 11 s to 17 s (both of those: 128 k-points, spin-polarised, light settings) on 16 vCPUs (Intel Xeon), summing to 43 s.", "r²SCAN+rVV10 relaxation, 2 runs (8 atoms): 21 s (168 k-points, 5 steps) and 26 s (384 k-points, 4 steps) on 16 vCPUs (Intel Xeon).", "r²SCAN+rVV10 single point with band energies (8 atoms, 224 k-points, bands at 311 k-points): 24 s on 16 vCPUs (Intel Xeon).", "r²SCAN+rVV10 single point with density of states (8 atoms, 80 k-points, 640-point k-mesh for the density of states): 17 s on 16 vCPUs (Intel Xeon).", "r²SCAN+rVV10+SOC single point with density of states (8 atoms, 80 k-points, 640-point k-mesh for the density of states): 42 s on 16 vCPUs (Intel Xeon).", "Together these used 50 vCPU-minutes."]}}